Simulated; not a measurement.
{"series": "A molecule breaks one of a surface atom's bonds (the etchant: H₂O; the surface: Ge(111), with one Cl on each top Ge atom; the site: 1; the bond: to Cl; the atom's end groups: Cl; the atom's bonds to the solid: 3)", "what_changes": "the proton's relay", "about": "These values are gathered from the members' own records, and the series may have further members that aren't given here. A pair of members is compared in the methods that have both. The methods disagree on it if two put it in opposite orders, each by more than any stated margin, and it's otherwise too close to tell if one is within that margin. Signs are counted likewise. A percentage is null where the mean size is within the margin. Agreement between methods doesn't show that they're right.", "quantities": [{"quantity": "the barrier from the lowest earlier minimum on the surface to the saddle, in eV", "methods_and_checks": ["Plane-wave PAW DFT on slabs in VASP 6.6.1, with no zero-point terms. A learned potential proposed the structures, r²SCAN+rVV10 converged them, and any other method is a single point on those. Where 17 saddles from the same search were set against experiments, mostly for small molecules on silicon and metals, r²SCAN+rVV10's energy from the gas was off by 0.38 eV on average (70% of their mean size), and too low in 16. Against seven measured activation energies of eliminations from silanes, halodisilanes and germanes in the gas, r²SCAN+rVV10 with zero-point terms was off by 0.18 eV on average (8%), and missed our mark on the changes between like reactions (0.28 eV off, or about 100% of their mean size). On those molecules ωB97M-V (7%) and CCSD(T) (5%) met our marks. The highest step of one atom's removal didn't predict the measured activation energies of eight whole etches of Si and SiO₂, and missed our mark. Three of those, all by halogens or their atoms, had a stage for which no path to a stable product was found, and the other five were off by 0.8 eV on average (about 80%). These checks, and any counts of repeated searches, are from calculations in our DFT code, another code. The quickest 26 of 28 steps that were searched afresh in both codes had the same sort of outcome, though in one a search found only a part of the path. Their r²SCAN+rVV10 barriers and other energies differed by a mean 0.018 eV (under 2%), and by at most 0.05 eV but for two reaction energies (0.13 and 0.28 eV), whose searches probably found different products. The other 2 weren't compared. RPBE has no dispersion term, so can put a state that dispersion binds, as it does a large adsorbed molecule, far too high. The methods' agreement is therefore also counted without it. A value “on a cluster” is a hybrid's on the slab, corrected to the named method on a cluster that is cut from it, and so isn't independent of that hybrid's."], "members": [{"member": "H₂O", "r²SCAN+rVV10": 0.63, "HSE06-D3(BJ)": 0.81, "rev-vdW-DF2": 0.58, "RPBE": 1.34, "ωB97M-V on a cluster": 0.87}, {"member": "none", "r²SCAN+rVV10": 0.84, "CCSD(T) on a cluster": 1.08, "HSE06-D3(BJ)": 0.99, "rev-vdW-DF2": 0.78, "RPBE": 1.36, "ωB97M-V on a cluster": 1.0}], "agreement": {"margin": 0.03, "all methods but RPBE and ωB97M-V on a cluster and CCSD(T) on a cluster": {"on_each_member's_sign": {"agree": 2, "disagree": 0}, "on_each_pair's_order": {"agree": 1, "disagree": 0}}, "all methods": {"on_each_member's_sign": {"agree": 2, "disagree": 0}, "on_each_pair's_order": {"agree": 0, "disagree": 0, "too_close_to_tell": 1}}, "HSE06-D3(BJ) against r²SCAN+rVV10": {"on_each_member's_sign": {"agree": 2, "disagree": 0}, "on_each_pair's_order": {"agree": 1, "disagree": 0}, "mean_difference": 0.165, "mean_absolute_difference_as_percent_of_the_mean_size": 22.4, "mean_absolute_difference_in_changes_between_members_as_percent_of_their_mean_size": 14.3}, "rev-vdW-DF2 against r²SCAN+rVV10": {"on_each_member's_sign": {"agree": 2, "disagree": 0}, "on_each_pair's_order": {"agree": 1, "disagree": 0}, "mean_difference": -0.055, "mean_absolute_difference_as_percent_of_the_mean_size": 7.5, "mean_absolute_difference_in_changes_between_members_as_percent_of_their_mean_size": 4.8}, "RPBE against r²SCAN+rVV10": {"on_each_member's_sign": {"agree": 2, "disagree": 0}, "on_each_pair's_order": {"agree": 0, "disagree": 0, "too_close_to_tell": 1}, "mean_difference": 0.615, "mean_absolute_difference_as_percent_of_the_mean_size": 83.7, "mean_absolute_difference_in_changes_between_members_as_percent_of_their_mean_size": 90.5}, "ωB97M-V on a cluster against r²SCAN+rVV10": {"on_each_member's_sign": {"agree": 2, "disagree": 0}, "on_each_pair's_order": {"agree": 1, "disagree": 0}, "mean_difference": 0.2, "mean_absolute_difference_as_percent_of_the_mean_size": 27.2, "mean_absolute_difference_in_changes_between_members_as_percent_of_their_mean_size": 38.1}}}, {"quantity": "the largest rise on the whole way from the reactants to the products, any desorption included, in eV", "methods_and_checks": ["Plane-wave PAW DFT on slabs in VASP 6.6.1, with no zero-point terms. A learned potential proposed the structures, r²SCAN+rVV10 converged them, and any other method is a single point on those. Where 17 saddles from the same search were set against experiments, mostly for small molecules on silicon and metals, r²SCAN+rVV10's energy from the gas was off by 0.38 eV on average (70% of their mean size), and too low in 16. Against seven measured activation energies of eliminations from silanes, halodisilanes and germanes in the gas, r²SCAN+rVV10 with zero-point terms was off by 0.18 eV on average (8%), and missed our mark on the changes between like reactions (0.28 eV off, or about 100% of their mean size). On those molecules ωB97M-V (7%) and CCSD(T) (5%) met our marks. The highest step of one atom's removal didn't predict the measured activation energies of eight whole etches of Si and SiO₂, and missed our mark. Three of those, all by halogens or their atoms, had a stage for which no path to a stable product was found, and the other five were off by 0.8 eV on average (about 80%). These checks, and any counts of repeated searches, are from calculations in our DFT code, another code. The quickest 26 of 28 steps that were searched afresh in both codes had the same sort of outcome, though in one a search found only a part of the path. Their r²SCAN+rVV10 barriers and other energies differed by a mean 0.018 eV (under 2%), and by at most 0.05 eV but for two reaction energies (0.13 and 0.28 eV), whose searches probably found different products. The other 2 weren't compared. RPBE has no dispersion term, so can put a state that dispersion binds, as it does a large adsorbed molecule, far too high. The methods' agreement is therefore also counted without it. A value “on a cluster” is a hybrid's on the slab, corrected to the named method on a cluster that is cut from it, and so isn't independent of that hybrid's."], "members": [{"member": "H₂O", "note": "It includes the relay's own desorption. ", "r²SCAN+rVV10": 1.02, "HSE06-D3(BJ)": 1.06, "rev-vdW-DF2": 0.96, "RPBE": 1.34, "ωB97M-V on a cluster": 0.98}, {"member": "none", "r²SCAN+rVV10": 0.84, "CCSD(T) on a cluster": 1.08, "HSE06-D3(BJ)": 0.99, "rev-vdW-DF2": 0.78, "RPBE": 1.41, "ωB97M-V on a cluster": 1.0}], "agreement": {"margin": 0.03, "all methods but RPBE and ωB97M-V on a cluster and CCSD(T) on a cluster": {"on_each_member's_sign": {"agree": 2, "disagree": 0}, "on_each_pair's_order": {"agree": 1, "disagree": 0}}, "all methods": {"on_each_member's_sign": {"agree": 2, "disagree": 0}, "on_each_pair's_order": {"agree": 0, "disagree": 1}}, "HSE06-D3(BJ) against r²SCAN+rVV10": {"on_each_member's_sign": {"agree": 2, "disagree": 0}, "on_each_pair's_order": {"agree": 1, "disagree": 0}, "mean_difference": 0.095, "mean_absolute_difference_as_percent_of_the_mean_size": 10.2, "mean_absolute_difference_in_changes_between_members_as_percent_of_their_mean_size": 61.1}, "rev-vdW-DF2 against r²SCAN+rVV10": {"on_each_member's_sign": {"agree": 2, "disagree": 0}, "on_each_pair's_order": {"agree": 1, "disagree": 0}, "mean_difference": -0.06, "mean_absolute_difference_as_percent_of_the_mean_size": 6.5, "mean_absolute_difference_in_changes_between_members_as_percent_of_their_mean_size": 0.0}, "RPBE against r²SCAN+rVV10": {"on_each_member's_sign": {"agree": 2, "disagree": 0}, "on_each_pair's_order": {"agree": 0, "disagree": 1}, "mean_difference": 0.445, "mean_absolute_difference_as_percent_of_the_mean_size": 47.8, "mean_absolute_difference_in_changes_between_members_as_percent_of_their_mean_size": 138.9}, "ωB97M-V on a cluster against r²SCAN+rVV10": {"on_each_member's_sign": {"agree": 2, "disagree": 0}, "on_each_pair's_order": {"agree": 0, "disagree": 0, "too_close_to_tell": 1}, "mean_difference": 0.06, "mean_absolute_difference_as_percent_of_the_mean_size": 10.8, "mean_absolute_difference_in_changes_between_members_as_percent_of_their_mean_size": 111.1}}}, {"quantity": "the saddle's energy from the gas, in eV", "methods_and_checks": ["Plane-wave PAW DFT on slabs in VASP 6.6.1, with no zero-point terms. A learned potential proposed the structures, r²SCAN+rVV10 converged them, and any other method is a single point on those. Where 17 saddles from the same search were set against experiments, mostly for small molecules on silicon and metals, r²SCAN+rVV10's energy from the gas was off by 0.38 eV on average (70% of their mean size), and too low in 16. Against seven measured activation energies of eliminations from silanes, halodisilanes and germanes in the gas, r²SCAN+rVV10 with zero-point terms was off by 0.18 eV on average (8%), and missed our mark on the changes between like reactions (0.28 eV off, or about 100% of their mean size). On those molecules ωB97M-V (7%) and CCSD(T) (5%) met our marks. The highest step of one atom's removal didn't predict the measured activation energies of eight whole etches of Si and SiO₂, and missed our mark. Three of those, all by halogens or their atoms, had a stage for which no path to a stable product was found, and the other five were off by 0.8 eV on average (about 80%). These checks, and any counts of repeated searches, are from calculations in our DFT code, another code. The quickest 26 of 28 steps that were searched afresh in both codes had the same sort of outcome, though in one a search found only a part of the path. Their r²SCAN+rVV10 barriers and other energies differed by a mean 0.018 eV (under 2%), and by at most 0.05 eV but for two reaction energies (0.13 and 0.28 eV), whose searches probably found different products. The other 2 weren't compared. RPBE has no dispersion term, so can put a state that dispersion binds, as it does a large adsorbed molecule, far too high. The methods' agreement is therefore also counted without it. A value “on a cluster” is a hybrid's on the slab, corrected to the named method on a cluster that is cut from it, and so isn't independent of that hybrid's."], "members": [{"member": "H₂O", "r²SCAN+rVV10": 0.13, "HSE06-D3(BJ)": 0.37, "rev-vdW-DF2": 0.15, "RPBE": 1.3, "ωB97M-V on a cluster": 0.45}, {"member": "none", "r²SCAN+rVV10": 0.7, "CCSD(T) on a cluster": 0.98, "HSE06-D3(BJ)": 0.87, "rev-vdW-DF2": 0.67, "RPBE": 1.41, "ωB97M-V on a cluster": 0.9}], "agreement": {"margin": 0.03, "all methods but RPBE and ωB97M-V on a cluster and CCSD(T) on a cluster": {"on_each_member's_sign": {"agree": 2, "disagree": 0}, "on_each_pair's_order": {"agree": 1, "disagree": 0}}, "all methods": {"on_each_member's_sign": {"agree": 2, "disagree": 0}, "on_each_pair's_order": {"agree": 1, "disagree": 0}}, "HSE06-D3(BJ) against r²SCAN+rVV10": {"on_each_member's_sign": {"agree": 2, "disagree": 0}, "on_each_pair's_order": {"agree": 1, "disagree": 0}, "mean_difference": 0.205, "mean_absolute_difference_as_percent_of_the_mean_size": 49.4, "mean_absolute_difference_in_changes_between_members_as_percent_of_their_mean_size": 12.3}, "rev-vdW-DF2 against r²SCAN+rVV10": {"on_each_member's_sign": {"agree": 2, "disagree": 0}, "on_each_pair's_order": {"agree": 1, "disagree": 0}, "mean_difference": -0.005, "mean_absolute_difference_as_percent_of_the_mean_size": 6.0, "mean_absolute_difference_in_changes_between_members_as_percent_of_their_mean_size": 8.8}, "RPBE against r²SCAN+rVV10": {"on_each_member's_sign": {"agree": 2, "disagree": 0}, "on_each_pair's_order": {"agree": 1, "disagree": 0}, "mean_difference": 0.94, "mean_absolute_difference_as_percent_of_the_mean_size": 226.5, "mean_absolute_difference_in_changes_between_members_as_percent_of_their_mean_size": 80.7}, "ωB97M-V on a cluster against r²SCAN+rVV10": {"on_each_member's_sign": {"agree": 2, "disagree": 0}, "on_each_pair's_order": {"agree": 1, "disagree": 0}, "mean_difference": 0.26, "mean_absolute_difference_as_percent_of_the_mean_size": 62.7, "mean_absolute_difference_in_changes_between_members_as_percent_of_their_mean_size": 21.1}}}, {"quantity": "the adsorption energy, in eV", "methods_and_checks": ["Plane-wave PAW DFT on slabs in VASP 6.6.1, with no zero-point terms. A learned potential proposed the structures, r²SCAN+rVV10 converged them, and any other method is a single point on those. Where 17 saddles from the same search were set against experiments, mostly for small molecules on silicon and metals, r²SCAN+rVV10's energy from the gas was off by 0.38 eV on average (70% of their mean size), and too low in 16. Against seven measured activation energies of eliminations from silanes, halodisilanes and germanes in the gas, r²SCAN+rVV10 with zero-point terms was off by 0.18 eV on average (8%), and missed our mark on the changes between like reactions (0.28 eV off, or about 100% of their mean size). On those molecules ωB97M-V (7%) and CCSD(T) (5%) met our marks. The highest step of one atom's removal didn't predict the measured activation energies of eight whole etches of Si and SiO₂, and missed our mark. Three of those, all by halogens or their atoms, had a stage for which no path to a stable product was found, and the other five were off by 0.8 eV on average (about 80%). These checks, and any counts of repeated searches, are from calculations in our DFT code, another code. The quickest 26 of 28 steps that were searched afresh in both codes had the same sort of outcome, though in one a search found only a part of the path. Their r²SCAN+rVV10 barriers and other energies differed by a mean 0.018 eV (under 2%), and by at most 0.05 eV but for two reaction energies (0.13 and 0.28 eV), whose searches probably found different products. The other 2 weren't compared. RPBE has no dispersion term, so can put a state that dispersion binds, as it does a large adsorbed molecule, far too high. The methods' agreement is therefore also counted without it. A value “on a cluster” is a hybrid's on the slab, corrected to the named method on a cluster that is cut from it, and so isn't independent of that hybrid's."], "members": [{"member": "H₂O", "r²SCAN+rVV10": -0.5, "HSE06-D3(BJ)": -0.44, "rev-vdW-DF2": -0.43, "RPBE": -0.05, "ωB97M-V on a cluster": -0.42}, {"member": "none", "r²SCAN+rVV10": -0.14, "CCSD(T) on a cluster": -0.11, "HSE06-D3(BJ)": -0.12, "rev-vdW-DF2": -0.11, "RPBE": 0.05, "ωB97M-V on a cluster": -0.11}], "agreement": {"margin": 0.03, "all methods but RPBE and ωB97M-V on a cluster and CCSD(T) on a cluster": {"on_each_member's_sign": {"agree": 2, "disagree": 0}, "on_each_pair's_order": {"agree": 1, "disagree": 0}}, "all methods": {"on_each_member's_sign": {"agree": 1, "disagree": 1}, "on_each_pair's_order": {"agree": 1, "disagree": 0}}, "HSE06-D3(BJ) against r²SCAN+rVV10": {"on_each_member's_sign": {"agree": 2, "disagree": 0}, "on_each_pair's_order": {"agree": 1, "disagree": 0}, "mean_difference": 0.04, "mean_absolute_difference_as_percent_of_the_mean_size": 12.5, "mean_absolute_difference_in_changes_between_members_as_percent_of_their_mean_size": 11.1}, "rev-vdW-DF2 against r²SCAN+rVV10": {"on_each_member's_sign": {"agree": 2, "disagree": 0}, "on_each_pair's_order": {"agree": 1, "disagree": 0}, "mean_difference": 0.05, "mean_absolute_difference_as_percent_of_the_mean_size": 15.6, "mean_absolute_difference_in_changes_between_members_as_percent_of_their_mean_size": 11.1}, "RPBE against r²SCAN+rVV10": {"on_each_member's_sign": {"agree": 1, "disagree": 1}, "on_each_pair's_order": {"agree": 1, "disagree": 0}, "mean_difference": 0.32, "mean_absolute_difference_as_percent_of_the_mean_size": 100.0, "mean_absolute_difference_in_changes_between_members_as_percent_of_their_mean_size": 72.2}, "ωB97M-V on a cluster against r²SCAN+rVV10": {"on_each_member's_sign": {"agree": 2, "disagree": 0}, "on_each_pair's_order": {"agree": 1, "disagree": 0}, "mean_difference": 0.055, "mean_absolute_difference_as_percent_of_the_mean_size": 17.2, "mean_absolute_difference_in_changes_between_members_as_percent_of_their_mean_size": 13.9}}}, {"quantity": "the reaction energy, in eV", "methods_and_checks": ["Plane-wave PAW DFT on slabs in VASP 6.6.1, with no zero-point terms. A learned potential proposed the structures, r²SCAN+rVV10 converged them, and any other method is a single point on those. Where 17 saddles from the same search were set against experiments, mostly for small molecules on silicon and metals, r²SCAN+rVV10's energy from the gas was off by 0.38 eV on average (70% of their mean size), and too low in 16. Against seven measured activation energies of eliminations from silanes, halodisilanes and germanes in the gas, r²SCAN+rVV10 with zero-point terms was off by 0.18 eV on average (8%), and missed our mark on the changes between like reactions (0.28 eV off, or about 100% of their mean size). On those molecules ωB97M-V (7%) and CCSD(T) (5%) met our marks. The highest step of one atom's removal didn't predict the measured activation energies of eight whole etches of Si and SiO₂, and missed our mark. Three of those, all by halogens or their atoms, had a stage for which no path to a stable product was found, and the other five were off by 0.8 eV on average (about 80%). These checks, and any counts of repeated searches, are from calculations in our DFT code, another code. The quickest 26 of 28 steps that were searched afresh in both codes had the same sort of outcome, though in one a search found only a part of the path. Their r²SCAN+rVV10 barriers and other energies differed by a mean 0.018 eV (under 2%), and by at most 0.05 eV but for two reaction energies (0.13 and 0.28 eV), whose searches probably found different products. The other 2 weren't compared. RPBE has no dispersion term, so can put a state that dispersion binds, as it does a large adsorbed molecule, far too high. The methods' agreement is therefore also counted without it. A value “on a cluster” is a hybrid's on the slab, corrected to the named method on a cluster that is cut from it, and so isn't independent of that hybrid's. A relay comes back unchanged, so it can't change this energy. Any differences here only show which forms of the surface and the product each case's search found."], "members": [{"member": "H₂O", "r²SCAN+rVV10": 0.52, "HSE06-D3(BJ)": 0.62, "rev-vdW-DF2": 0.54, "RPBE": 0.42, "ωB97M-V on a cluster": 0.56}, {"member": "none", "r²SCAN+rVV10": 0.52, "CCSD(T) on a cluster": 0.54, "HSE06-D3(BJ)": 0.62, "rev-vdW-DF2": 0.52, "RPBE": 0.4, "ωB97M-V on a cluster": 0.57}], "agreement": {"margin": 0.03, "all methods but RPBE and ωB97M-V on a cluster and CCSD(T) on a cluster": {"on_each_member's_sign": {"agree": 2, "disagree": 0}, "on_each_pair's_order": {"agree": 0, "disagree": 0, "too_close_to_tell": 1}}, "all methods": {"on_each_member's_sign": {"agree": 2, "disagree": 0}, "on_each_pair's_order": {"agree": 0, "disagree": 0, "too_close_to_tell": 1}}, "HSE06-D3(BJ) against r²SCAN+rVV10": {"on_each_member's_sign": {"agree": 2, "disagree": 0}, "on_each_pair's_order": {"agree": 0, "disagree": 0, "too_close_to_tell": 1}, "mean_difference": 0.1, "mean_absolute_difference_as_percent_of_the_mean_size": 19.2, "mean_absolute_difference_in_changes_between_members_as_percent_of_their_mean_size": null}, "rev-vdW-DF2 against r²SCAN+rVV10": {"on_each_member's_sign": {"agree": 2, "disagree": 0}, "on_each_pair's_order": {"agree": 0, "disagree": 0, "too_close_to_tell": 1}, "mean_difference": 0.01, "mean_absolute_difference_as_percent_of_the_mean_size": 1.9, "mean_absolute_difference_in_changes_between_members_as_percent_of_their_mean_size": null}, "RPBE against r²SCAN+rVV10": {"on_each_member's_sign": {"agree": 2, "disagree": 0}, "on_each_pair's_order": {"agree": 0, "disagree": 0, "too_close_to_tell": 1}, "mean_difference": -0.11, "mean_absolute_difference_as_percent_of_the_mean_size": 21.2, "mean_absolute_difference_in_changes_between_members_as_percent_of_their_mean_size": null}, "ωB97M-V on a cluster against r²SCAN+rVV10": {"on_each_member's_sign": {"agree": 2, "disagree": 0}, "on_each_pair's_order": {"agree": 0, "disagree": 0, "too_close_to_tell": 1}, "mean_difference": 0.045, "mean_absolute_difference_as_percent_of_the_mean_size": 8.7, "mean_absolute_difference_in_changes_between_members_as_percent_of_their_mean_size": null}}}]}